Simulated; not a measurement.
{"formula": "Ga2O3", "space_group": "R-3c", "property": "a dopant's or impurity's charge states, levels and formation energy", "of": {"defect": "interstitial Ar"}, "series": ["Guests between the atoms in Ga2O3 (R-3c)", "Ar between the atoms in different crystals"], "results": {"r²SCAN": {"method": {"name": "r²SCAN supercell at one k-point, searched from several starting structures in PBEsol, with more supplied afterwards, corrected for its size, and set against HSE06's band edges, with the energies of the states that are stable or nearly so from a larger supercell of 190 atoms", "program": "VASP 6.6.1 for the supercells and the alignment of the band edges, and our DFT code for the host's permittivities, gap in HSE06 and competing phases, with our own scripts for the search, the relaxations and the size correction", "known_error": "As it's run here, against 10 measured levels of interstitials (all in Si or Ge), this method was 0.08 eV off on average, or 7% of the gap (18% at worst), where guessing mid-gap is 27% off. Any that it didn't find in the gap (2) count as at its edge. That passed our mark. The tests of the method as it's run here weren't blind: the calculation, and our rules for which values count, were refined after results on those cases had been seen, though nothing was fitted to them. Formation energies were checked only for 8 interstitial 3d metals in Si, and were 0.43 eV (16%) from measured ones on average, and mostly too low.", "formation_energies": "They are VASP's, all lowered by 0.25 eV, which is our DFT code's difference from it on single points at a charge of +2, each with its own elements. That is because VASP's PAW files here are lighter. At a charge of 0 the shifted energy still lies about 0.12 eV below our DFT code's."}, "values": {"host_band_gap_in_HSE06_eV": 4.64, "stable_charges": [4, 3, 2, 0], "transition_levels": [{"charges": "+4/+3", "above_valence_band_eV": 0.88, "below_conduction_band_eV": 3.76}, {"charges": "+3/+2", "above_valence_band_eV": 1.07, "below_conduction_band_eV": 3.56}, {"charges": "+2/0", "above_valence_band_eV": 2.47, "below_conduction_band_eV": 2.17}], "formation_energy_with_fermi_level_at_valence_band_top_eV": {"+4": 2.67, "+3": 3.56, "+2": 4.63, "+1": 7.46, "0": 9.57}, "formation_energy_with_fermi_level_in_mid_gap_eV": 9.27, "growth_for_these_energies": {"favours_the_defect": "most", "chemical_potentials_from_elements_at_0_K_eV": {"Ar": 0.0}, "in_equilibrium_with": ["elemental Ar"]}, "unpaired_electrons": {"+4": null, "+3": 1, "+2": 0, "0": 0}, "capture_of_a_carrier": {"charge_before": 1, "captures": "electron", "zero_phonon_line_eV": 2.53, "relaxation_energy_eV": 1.67, "mean_phonon_energy_meV": 53, "huang_rhys_factor": 31.6, "classical_barrier_to_nonradiative_capture_eV": 0.11, "emission_peak_if_radiative_eV": 0.86, "emission_width_at_300_K_eV": 0.8}, "further_charges_may_be_stable": true}, "bader_charges": {"method": "Bader's partition of r²SCAN's density in our DFT code, on VASP's structures and spins, in units of e. They are usually much smaller than formal charges.", "by_the_cell's_charge": {"+4": {"guest": 0.02, "nearest_neighbours": [{"element": "Ga", "count": 3, "mean_charge": 2.0, "in_the_perfect_crystal": 2.01}, {"element": "O", "count": 5, "mean_charge": -0.95, "in_the_perfect_crystal": -1.34}]}, "+3": {"guest": 0.01, "nearest_neighbours": [{"element": "Ga", "count": 3, "mean_charge": 2.0, "in_the_perfect_crystal": 2.01}, {"element": "O", "count": 4, "mean_charge": -1.1, "in_the_perfect_crystal": -1.34}]}, "+2": {"guest": -0.02, "nearest_neighbours": [{"element": "Ga", "count": 4, "mean_charge": 1.98, "in_the_perfect_crystal": 2.01}, {"element": "O", "count": 5, "mean_charge": -1.2, "in_the_perfect_crystal": -1.34}]}, "0": {"guest": -0.07, "nearest_neighbours": [{"element": "Ga", "count": 4, "mean_charge": 1.99, "in_the_perfect_crystal": 2.01}, {"element": "O", "count": 7, "mean_charge": -1.33, "in_the_perfect_crystal": -1.34}]}}}, "second_code": {"method": "Our DFT code repeated the stable states in r²SCAN as single points on VASP's structures and spins, with its own PAW files and its own energies of the elements. It then searched each for a lower electronic state, with the spin free and the atoms held. The structures, the band edges, any change in a larger supercell and any hydrogen-like estimate are taken from the first calculation, so those aren't checked.", "levels_above_valence_band": {"(+4/+3)": {"VASP_eV": 0.88, "dft_eV": 0.89, "difference_as_percent_of_the_gap": 0.1}, "(+3/+2)": {"VASP_eV": 1.07, "dft_eV": 1.17, "difference_as_percent_of_the_gap": 2.0}, "(+2/0)": {"VASP_eV": 2.47, "dft_eV": 2.53, "difference_as_percent_of_the_gap": 1.3}}, "formation_energy_from_the_elements_in_mid_gap": {"VASP_eV": 9.52, "dft_eV": 9.27, "difference_as_percent": -2.7}, "search_by_charge": {"+4": "It found no state more than 0.05 eV lower.", "+3": "It found no state more than 0.05 eV lower.", "+2": "It found no state more than 0.05 eV lower.", "0": "It found no state more than 0.05 eV lower."}}, "g0w0": {"method": "Our DFT code ran G₀W₀ from r²SCAN, without spin–orbit coupling, on the host's own cell, with a k-mesh of 3×3×3, and on the defect's closed shells, with the supercell's 80 sites and one k-point. A closed shell's quasiparticle gives the level with the atoms held, and our own code corrects that for the cell's size, taking its charge as a point. VASP's energy of the relaxation that follows is added where an electron leaves, and subtracted where one arrives. A level that takes several electrons at once is the mean of its steps. These levels weren't converged in the cell's size or checked against measurements, and a d or f level can depend strongly on the functional from which G₀W₀ starts.", "host's_gap_eV": 5.32, "levels": {"(+4/+3)": {"r²SCAN's_level_as_percent_of_HSE06's_gap": 19, "G₀W₀'s_level_above_its_valence_band_eV": 1.37, "as_percent_of_its_gap": 26, "steps": [{"from_charge": 4, "to_charge": 3, "G₀W₀'s_level_with_the_atoms_held_eV": 4.85, "r²SCAN's_relaxation_energy_eV": 3.5, "change_in_a_larger_supercell_eV": 0.01}]}, "(+3/+2)": {"r²SCAN's_level_as_percent_of_HSE06's_gap": 23, "G₀W₀'s_level_above_its_valence_band_eV": 0.74, "as_percent_of_its_gap": 14, "steps": [{"from_charge": 2, "to_charge": 3, "G₀W₀'s_level_with_the_atoms_held_eV": -0.28, "r²SCAN's_relaxation_energy_eV": 0.97, "change_in_a_larger_supercell_eV": 0.06}]}}}}, "HSE06": {"method": {"name": "HSE06 supercell at one k-point, with the atoms relaxed from where r²SCAN left them after a search in PBEsol, and also from where the other hybrid did, and from the structures that were supplied afterwards, and corrected for its size, with r²SCAN's changes of energy in a larger supercell of 190 atoms", "program": "Our DFT code, after the semilocal runs in VASP 6.6.1, with our own scripts for the search, the relaxations and the size correction", "known_error": "As it's run here, against 9 measured levels of interstitials (all in Si or Ge), this method was 0.13 eV off on average, or 12% of the gap (28% at worst), where guessing mid-gap is 26% off. Any that it didn't find in the gap (2) count as at its edge. That missed our pass mark, since it lacked over a fifth of the levels. It gave no value for 1 more. The tests of the method as it's run here weren't blind: the calculation, and our rules for which values count, were refined after results on those cases had been seen, though nothing was fitted to them."}, "values": {"host_band_gap_eV": 4.64, "stable_charges": [4, 2, 0], "further_charges_may_be_stable": true, "transition_levels": [{"charges": "+4/+2", "above_valence_band_eV": 1.07, "below_conduction_band_eV": 3.56}, {"charges": "+2/0", "above_valence_band_eV": 2.58, "below_conduction_band_eV": 2.06}]}}, "DD-RSH-CAM": {"method": {"name": "DD-RSH-CAM supercell at one k-point, with the atoms relaxed from where r²SCAN left them after a search in PBEsol, and also from where the other hybrid did, and from the structures that were supplied afterwards, and corrected for its size, with r²SCAN's changes of energy in a larger supercell of 190 atoms", "program": "Our DFT code, after the semilocal runs in VASP 6.6.1, with our own scripts for the search, the relaxations and the size correction", "known_error": "As it's run here, against 9 measured levels of interstitials (all in Si or Ge), this method was 0.23 eV off on average, or 20% of the gap (54% at worst), and mostly too high, where guessing mid-gap is 26% off. Any that it didn't find in the gap (2) count as at its edge. That missed our pass mark, since it lacked over a fifth of the levels. It gave no value for 1 more. The tests of the method as it's run here weren't blind: the calculation, and our rules for which values count, were refined after results on those cases had been seen, though nothing was fitted to them."}, "values": {"host_band_gap_eV": 5.89, "stable_charges": [4, 2, 0], "further_charges_may_be_stable": true, "transition_levels": [{"charges": "+4/+2", "above_valence_band_eV": 2.07, "below_conduction_band_eV": 3.83}, {"charges": "+2/0", "above_valence_band_eV": 3.62, "below_conduction_band_eV": 2.27}]}}}, "agreement": "The functionals r²SCAN, HSE06 and DD-RSH-CAM agree that this defect can turn positive (a donor level), but not on its charges: in r²SCAN it is stable at a charge of +4, +3, +2 and 0; in HSE06 and DD-RSH-CAM at +4, +2 and 0. A level counts here however deep it is, and needn't dope the crystal. Further charges may be stable in each. Of the levels that can be compared, (+4/+2) differs most: HSE06 and DD-RSH-CAM put it 23% and 35% of the way up their gaps, and differ by 12% of the gap. These results aren't independent: they share the structures that were supplied, the hybrids otherwise start from r²SCAN's structures and spins, or from each other's, and try no other charge, and r²SCAN takes HSE06's band edges. At a charge of +4 their spins differ, with a net moment of 0 μB in r²SCAN, 0 μB in HSE06 and 2 μB in DD-RSH-CAM.", "formation_energy_from_the_elements_in_mid_gap": {"about": "The guest comes from its element at 0 K, and any atom that it replaces returns to its own, so no compound limits their chemical potentials. The Fermi level is in the middle of HSE06's gap, and each method has its own lowest charge there. The elements have r²SCAN's structures and magnetic orders in each method, but for weak moments and moves worth under 0.05 eV, and any change that r²SCAN found in a larger supercell is added in each, unless the notes on HSE06 say otherwise. Unless it's noted otherwise, the r²SCAN and rev-vdW-DF2 values are VASP's, shifted by our DFT code's difference from it on single points in r²SCAN. The HSE06 value comes from the same code and supercells as its levels, with no dispersion forces. The rev-vdW-DF2 value comes from single points in VASP on r²SCAN's structures and spins, at each charge within 0.5 eV of the lowest in r²SCAN. HSE06's and rev-vdW-DF2's formation energies haven't been checked against measurements. The shift of VASP's values is 0.25 eV downwards.", "r²SCAN": {"program": "VASP, shifted towards our DFT code", "charge": 2, "energy_eV": 9.27}, "HSE06": {"program": "our DFT code", "charge": 2, "energy_eV": 9.31, "by_charge_with_fermi_level_at_valence_band_top_eV": {"+4": 2.53, "+2": 4.68, "0": 9.83}}, "rev-vdW-DF2": {"program": "VASP, shifted towards our DFT code", "charge": 2, "energy_eV": 8.9}, "agreement": {"on_the_sign": "they agree", "spread_eV": 0.41, "spread_as_percent_of_the_mean_size": 4}}, "explaining_quantities": {"about": "These are for the first supercell, and the charges that came out stable, except those whose energy is only an estimate. Each functional relaxes from the last one's structure, and stops once it's predicted to gain under 8 meV more (16 in r²SCAN, after its first step), so distances may be a few hundredths of an Å off its own minimum, or still the last one's. One k-point can split bonds that should be equal, by as much as 6% for a soft centre in a narrow gap, and so a splitting of that size doesn't show a real distortion. A guest's move off its site may be false too. Orbitals are Kohn–Sham ones at the supercell's one k-point, which misses the band edges, and count from that functional's own valence-band top with no correction for the cell's charge, so they aren't transition levels. The nearest atoms needn't all be bonded.", "host_band_edges_on_r²SCAN's_structure_with_the_mean_potentials_aligned": {"r²SCAN": {"valence_band_top_eV": 0.0, "conduction_band_bottom_eV": 3.54}, "HSE06": {"valence_band_top_eV": -0.8, "conduction_band_bottom_eV": 3.83}}, "host_static_permittivity_in_r²SCAN_principal_values": [12.3, 12.3, 18.1], "r²SCAN": {"moments_and_shares": "within VASP's atomic spheres", "by_charge": {"+4": {"is_settled": false, "nearest_atoms_Å": {"Ga": [2.3, 2.32, 2.71], "O": [2.44, 2.65, 2.77, 2.78, 2.79, 2.82, 2.83, 2.84, 2.86]}, "largest_move_of_a_host_atom_Å": 2.37, "the_cell's_moment_μB": 0, "highest_filled_orbital": {"eV": 0.24, "percent_on_the_guest": 0}, "lowest_empty_orbital": {"eV": 3.72, "percent_on_the_guest": 0}}, "+3": {"nearest_atoms_Å": {"Ga": [2.24, 2.34, 2.69], "O": [2.29, 2.6, 2.66, 2.7, 2.8]}, "largest_move_of_a_host_atom_Å": 1.91, "the_cell's_moment_μB": 1, "moment_on_the_guest_μB": 0.01, "highest_filled_orbital": {"eV": 0.11, "percent_on_the_guest": 0}, "lowest_empty_orbital": {"eV": 1.45, "percent_on_the_guest": 1}}, "+2": {"nearest_atoms_Å": {"Ga": [2.28, 2.33, 2.57, 2.59], "O": [2.54, 2.73, 2.74, 2.74, 2.78, 2.8, 2.81, 2.82]}, "largest_move_of_a_host_atom_Å": 2.32, "the_cell's_moment_μB": 0, "highest_filled_orbital": {"eV": 0.37, "percent_on_the_guest": 1}, "lowest_empty_orbital": {"eV": 4.57, "percent_on_the_guest": 1}}, "0": {"nearest_atoms_Å": {"O": [2.28, 2.29, 2.33, 2.45, 2.5, 2.6, 2.76], "Ga": [2.31, 2.33, 2.57, 2.63]}, "largest_move_of_a_host_atom_Å": 0.77, "the_cell's_moment_μB": 0, "highest_filled_orbital": {"eV": 0.75, "percent_on_the_guest": 13}, "lowest_empty_orbital": {"eV": 4.67, "percent_on_the_guest": 1}}}}, "HSE06": {"moments_and_shares": "Hirshfeld's and Voronoi's, in our DFT code", "by_charge": {"+4": {"nearest_atoms_Å": {"Ga": [2.31, 2.33, 2.71], "O": [2.41, 2.65, 2.78, 2.79, 2.8, 2.82, 2.84, 2.84, 2.85]}, "largest_move_of_a_host_atom_Å": 2.34, "the_cell's_moment_μB": 0, "highest_filled_orbital": {"eV": 0.39, "percent_on_the_guest": 1}, "lowest_empty_orbital": {"eV": 5.59, "percent_on_the_guest": 1}}, "+2": {"nearest_atoms_Å": {"Ga": [2.23, 2.35, 2.64, 2.67], "O": [2.27, 2.58, 2.64, 2.68, 2.78]}, "largest_move_of_a_host_atom_Å": 1.81, "the_cell's_moment_μB": 0, "highest_filled_orbital": {"eV": 0.63, "percent_on_the_guest": 0}, "lowest_empty_orbital": {"eV": 5.76, "percent_on_the_guest": 1}}, "0": {"nearest_atoms_Å": {"O": [2.27, 2.29, 2.32, 2.44, 2.48, 2.58, 2.79], "Ga": [2.31, 2.33, 2.6, 2.65]}, "largest_move_of_a_host_atom_Å": 0.73, "the_cell's_moment_μB": 0, "highest_filled_orbital": {"eV": 0.73, "percent_on_the_guest": 12}, "lowest_empty_orbital": {"eV": 5.81, "percent_on_the_guest": 1}}}}, "DD-RSH-CAM": {"moments_and_shares": "Hirshfeld's and Voronoi's, in our DFT code", "by_charge": {"+4": {"nearest_atoms_Å": {"Ga": [2.33, 2.36, 2.77], "O": [2.41, 2.65, 2.72, 2.75, 2.86, 2.86, 2.89]}, "largest_move_of_a_host_atom_Å": 2.33, "the_cell's_moment_μB": 2, "moment_on_the_guest_μB": 0.02, "highest_filled_orbital": {"eV": 0.0, "percent_on_the_guest": 1}, "lowest_empty_orbital": {"eV": 4.96, "percent_on_the_guest": 2}}, "+2": {"nearest_atoms_Å": {"Ga": [2.23, 2.35, 2.65, 2.67], "O": [2.29, 2.58, 2.65, 2.69, 2.79]}, "largest_move_of_a_host_atom_Å": 1.83, "the_cell's_moment_μB": 0, "highest_filled_orbital": {"eV": 0.64, "percent_on_the_guest": 1}, "lowest_empty_orbital": {"eV": 7.09, "percent_on_the_guest": 1}}, "0": {"nearest_atoms_Å": {"O": [2.27, 2.29, 2.32, 2.44, 2.46, 2.56, 2.83], "Ga": [2.31, 2.33, 2.64, 2.66]}, "largest_move_of_a_host_atom_Å": 0.68, "the_cell's_moment_μB": 0, "highest_filled_orbital": {"eV": 0.7, "percent_on_the_guest": 13}, "lowest_empty_orbital": {"eV": 7.13, "percent_on_the_guest": 1}}}}}, "structure": {"host": {"relaxed_in": "r²SCAN", "relaxed_by": "our DFT code", "cell": {"a": 4.986, "c": 13.444}, "sites": [["Ga", "12c", 0, 0, 0.1446], ["O", "18e", 0.3036, 0, 0.25]], "starting_structure": "a measured one from the Crystallography Open Database"}, "defect_in_r²SCAN": {"supercell_vectors_Å": [[-4.986, -8.635, 0.0], [-9.971, 0.0, 0.0], [-4.986, -2.878, -8.962]], "the_16_nearest_atoms_from_the_guest_by_charge_Å": {"+4, not settled": [["Ga", -0.98, 1.81, 1.03], ["Ga", 2.04, 0.11, -1.1], ["O", -1.1, -2.11, 0.53], ["O", -0.06, -2.63, -0.37], ["Ga", -0.78, -1.49, -2.13], ["O", -1.62, 0.25, 2.23], ["O", 0.91, -1.45, 2.19], ["O", 0.64, 1.54, 2.24], ["O", -2.27, -1.65, -0.23], ["O", 1.02, -1.2, -2.35], ["O", -1.74, 0.06, -2.24], ["O", 0.96, 1.37, -2.32], ["O", 2.46, 1.62, -0.08], ["O", 0.14, 2.95, 0.02], ["O", 2.67, -1.35, -0.07], ["O", -2.55, 1.65, 0.0]], "+3": [["Ga", -0.88, -1.59, -1.31], ["O", -0.39, 2.26, 0.01], ["Ga", 2.16, 0.28, 0.84], ["O", 1.1, -1.02, 2.12], ["O", -1.65, 0.28, 2.06], ["Ga", -0.9, 1.67, -1.92], ["O", 0.25, -2.68, -0.26], ["O", -2.45, -1.33, -0.25], ["O", 1.14, 1.58, 2.07], ["O", 0.76, -1.23, -2.46], ["O", 2.55, -1.27, -0.15], ["Ga", -0.67, 1.83, 2.09], ["O", -1.48, 0.01, -2.49], ["O", -2.38, 1.61, -0.49], ["O", 0.94, 1.79, -2.33], ["Ga", -0.68, -1.2, 2.91]], "+2": [["Ga", 1.04, 1.7, 1.11], ["Ga", -2.06, -0.09, -1.09], ["O", -0.36, -2.46, -0.53], ["Ga", 1.03, -1.64, 1.69], ["Ga", 0.86, -1.66, -1.8], ["O", -0.95, 1.2, -2.26], ["O", 2.25, -1.56, 0.06], ["O", -0.61, 1.39, 2.28], ["O", 1.61, 0.07, 2.26], ["O", -0.08, 2.79, 0.07], ["O", 1.76, -0.1, -2.19], ["O", -2.43, 1.43, -0.03], ["O", -0.81, -1.63, 2.16], ["O", -0.97, -1.31, -2.37], ["O", 2.58, 1.49, 0.06], ["O", -2.72, -1.5, -0.01]], "0": [["O", -0.82, 1.14, -1.79], ["O", 1.45, 1.16, 1.34], ["Ga", 0.38, -0.51, 2.22], ["Ga", 0.31, -0.47, -2.26], ["O", -1.55, -0.67, 1.62], ["O", -0.64, -1.98, -1.3], ["O", 2.1, -0.54, -1.24], ["Ga", -2.25, 1.14, -0.53], ["O", 1.14, -2.02, 1.18], ["Ga", 0.45, 2.56, 0.39], ["O", -1.33, 2.21, 0.98], ["Ga", -2.2, -1.9, 0.34], ["Ga", 2.86, 0.97, -0.26], ["O", -2.87, -0.58, -1.09], ["O", 1.76, 2.36, -1.08], ["Ga", 0.32, -3.33, -0.35]]}}}, "notes": {"on all the methods": ["Where this defect is positive, the Ar atom itself probably stays neutral, and the carriers lie mostly on the host's atoms, so those levels aren't Ar's own. It wasn't tested whether the same distortion would hold them without the Ar, and no barrier to it was calculated.", "Charges from +4 to −2 were calculated, in a supercell of 80 atoms whose images lie 10.0 Å apart. There, at one mean-value k-point, away from Γ, VASP relaxed 163 defect structures with PBEsol, and then, with r²SCAN, the best at each charge that the defect held. A relaxation stops, often at its first step in the second functional, once it is predicted to gain under 4 meV more in the first or 8 meV in the second (16 after its first step), and that gain is counted. One that runs out of steps may have up to 50 meV left. The size correction (after Kumagai and Oba) uses a static permittivity of 12.3 to 18.1 by axis. Of the structures in PBEsol, 120 began from random places, at charges of +4, +3, +2, +1 and 0, and three of these came to no usable end. An earlier best structure at each such charge was also relaxed further in PBEsol, towards a tolerance of 0.2 meV. Where PBEsol left other forms near the best there, the lowest few were relaxed in r²SCAN too. Last, three in PBEsol began from the best structure of a nearby charge. That stage, with its finds carried to nearby charges, lowered the first supercell's own state by 1.28 eV at +4, 0.47 eV at +3 and 0.05 eV at +2. After all that, two more structures were supplied, since other runs of ours suggested a lower state or a further stable charge. At +2 and +1 there were two that we had reached by relaxations, at this charge or others, from a structure that our searches by DFT had found for another guest in this crystal. Each was relaxed in r²SCAN in the first supercell and, if it was sound there, in the larger one, which decides. That lowered r²SCAN's own state by 0.18 eV at +2. At +1 it came to no usable end in r²SCAN. Each form that we had reached so was also tried in PBEsol at any nearby charge where it seemed promising, and only the best were supplied.", "But for what was supplied, only its likeliest places and some random ones were calculated, so a lower one may have been missed.", "A guest that takes a host atom's site, and leaves that atom between the others, can count as this defect too, but the search often misses such forms. The values aren't compared with those of the two as separate defects, which may cost less.", "Only the nearest neighbours are listed, so longer bonds may be left out.", "Every value leaves out spin–orbit coupling, which in r²SCAN hardly changes the host's gap.", "The host was relaxed with its symmetry kept. On a coarser k-mesh that both codes took, VASP's gap with the supercell's PAW files differs from our DFT code's in HSE06 by −0.019 eV (−0.4%), and in DD-RSH-CAM by −0.041 eV (−0.7%). The conduction-band bottom is set by our DFT code's gap, so depths below it from VASP's cells would change by as much against VASP's own.", "DD-RSH-CAM's share of exact exchange comes from the electronic permittivity in r²SCAN, and wasn't made self-consistent. Fitted to the screening in the random-phase approximation on r²SCAN's bands, its inverse range is 1.53 Å⁻¹.", "The search can still miss a lower structure. In 91 settled defects of a random sample, twelve further random starting structures at each charge that they held lowered the least energy at some Fermi level by over 0.1 eV in 11, in r²SCAN's first supercell. The median of those falls was 0.4 eV (17% of the gap), and the largest 1.9 eV. Counting unstable charges too, 27 of 424 states fell by over 0.1 eV. This record's search had one more round than was tested there, and how often that still misses a structure wasn't measured.", "At a charge of +3 and +2, the search's last stage replaced its earlier state, for a gain of under 0.5 eV. That earlier state could still be the lower in a larger supercell or a hybrid.", "To scale any error here, 0.1 eV is 2.2% of this crystal's gap in HSE06. The tests and other runs of ours that the methods' notes cite mostly used earlier builds of the programs."], "on r²SCAN": ["Aligned by the mean electrostatic potential, HSE06's valence-band top lies 0.80 eV below r²SCAN's, and its conduction-band bottom 0.29 eV above r²SCAN's, whose gap is 3.54 eV with the supercell's settings. Unless it is said below, a deep level stays put while those edges move, so its depth changes by that edge's shift.", "With r²SCAN, VASP also relaxed the states that are stable or nearly so in a larger supercell, of 190 atoms whose images lie 13.3 Å apart, and corrected them likewise. That changed their energies by −0.13 eV at +4, −0.12 eV at +3, −0.06 eV at +2, −0.10 eV at +1 and −0.06 eV at 0. The results include those changes, while the structures and the relaxation that follows a capture are the first cell's. Any other charge takes the change of the nearest one that was repeated. Counting from the valence-band top, the first cell alone gave (+4/+3) at 0.87 eV; (+3/+2) at 1.02 eV; (+2/0) at 2.47 eV.", "The level (+2/0) takes more than one electron at once (negative U), and there the charge +1 lies 0.36 eV higher.", "At a charge of 0, it has 7 O at 2.28 to 2.76 Å and 4 Ga at 2.31 to 2.63 Å, and 2 O atoms have moved 0.7 to 0.8 Å away from it. At a charge of +2, it has 4 Ga at 2.28 to 2.59 Å and 5 O at 2.54 to 2.78 Å, and one O atom has moved 2.3 Å away from it, and two O have formed a bond of 1.47 Å. At a charge of +3, with one unpaired electron and 73% of the atoms' spin on two O, it has 3 Ga at 2.24 to 2.69 Å and 4 O at 2.29 to 2.70 Å, and one O atom has moved 1.9 Å away from it, and two O have formed a bond of 1.37 Å. At a charge of +4, it has 3 Ga at 2.30 to 2.71 Å and 5 O at 2.44 to 2.79 Å, and one O atom has moved 2.4 Å away from it, and two O have formed a bond of 1.46 Å.", "At a charge of +1 the defect can capture an electron from the conduction-band bottom, which frees 2.53 eV. The atoms then move, by 6.5 amu^½ Å in mass-weighted distance, and give 1.67 eV to phonons, so the emission peaks at 0.86 eV. Of that relaxation, 0.35 eV is the correction for the cell's size, mostly for the ions' polarisation beyond it. The motion and its forces are only those within the cell. By the forces that set off that motion, the phonons' mean energy is 53 meV, and so the Huang–Rhys factor is 32. That makes the band 0.70 eV wide at half its height in the cold, and 0.80 eV at 300 K. The two states' parabolas cross 0.11 eV up, which is the classical barrier to capture without light. Any error in HSE06's gap passes into these energies. This capture is at the level (+1/0), 2.11 eV above the valence-band top and 2.53 eV below the conduction-band bottom. That isn't among the levels above, since the state at a charge of +1 misses being stable by 0.36 eV where it comes nearest. In that state, with one unpaired electron and 65% of the atoms' spin on one O, it has 5 O at 2.16 to 2.50 Å and 4 Ga at 2.23 to 2.60 Å, and one O atom has moved 1.0 Å away from it. Stiff modes rule the phonons' mean energy, so the Huang–Rhys factor is a lower bound. In our tests of an earlier version of this method in GaN, emission peaks were 0.15 to 0.9 eV too low, or 4 to 26% of its gap.", "The spin isn't settled, since in the first supercell, with two unpaired electrons the charge of +4 lies only about 0.03 eV higher than with none.", "The size correction reaches 3.1 eV in the first supercell, so the energy at a charge of +4 and +3 is less sure. The charge +3 is stable by only 0.10 eV, which is within this method's error, so it may not be stable at all. HSE06 often makes so wide a gap too narrow, by a few tenths of an eV or, in the widest, by over 2 eV, so levels may lie further from one edge or both than is given, and one just inside the true gap may be missed. The edges' error also passes into the formation energies of charged states, and of those with a shallow or localised carrier.", "The search didn't go past a charge of +4, at which two O are bonded to each other. Such a state can often take a further hole, so a higher charge may be stable.", "At a charge of +4, +3 or +2, some of the holes are in a bond between the host's own O atoms. In r²SCAN the lowest such bond that we found in the perfect crystal, calculated likewise, has its own level (+2/0) 0.26 eV above the valence-band top. To move two of the defect's holes into one far away would cost 1.43 eV at +4, 3.38 eV at +3 and 4.41 eV at +2. The perfect crystal wasn't tried with several such bonds, which may attract each other, so a level at which a second one forms may still be the host's.", "The chemical potentials rest on energies at 0 K in r²SCAN, by our DFT code, of the elements, the host and any competing phases, each relaxed within its symmetry and searched for lower magnetic states in small cells. Those phases were picked from lists of known and predicted crystals by earlier calculations and learned potentials' estimates, so one may have been missed. Unmeasured cells that seem to be only the host with a little of the guest weren't counted.", "Between the charges +4 and +3 this Ar's Bader charge changes by only 0.01 e, so the carriers that make that difference probably lie mostly on the host's atoms.", "Between the charges +3 and +2 this Ar's Bader charge changes by only 0.03 e, so the carriers that make that difference probably lie mostly on the host's atoms.", "Between the charges +2 and 0 this Ar's Bader charge changes by only 0.05 e, so the carriers that make that difference probably lie mostly on the host's atoms.", "At a charge of +4, +3 and +2 it has in effect taken one O's site in the first supercell, so the atom without a site is the host's."], "on HSE06": ["Our DFT code then relaxed the perfect cell and ten of the defect's structures in HSE06, on the same lattice. The perfect cell's atoms hardly moved. The valence-band top and the gap of 4.64 eV are HSE06's by our DFT code for the crystal's own cell, whose atoms were relaxed likewise, but on a k-mesh and with its symmetry kept. That hardly changed the gap.", "At each structure's end our DFT code searched for a lower electronic state, with the net spin free. The atoms were held in that search, so it can miss a state that is lower only once they have moved. For the states that count it found none more than 0.03 eV lower.", "At a charge of +4 the defect was also relaxed from the structure and spin that it has in DD-RSH-CAM, which gave no clearly lower state that it holds tightly. At a charge of +3 the defect was also relaxed from the structure and spin that it has in DD-RSH-CAM, which gave no clearly lower state that it holds tightly. Last, this hybrid relaxed the defect straight from each supplied structure. At +2 that gave no clearly lower state that is counted. At +1 that came to no usable end.", "With r²SCAN, VASP also relaxed the states that are stable or nearly so in a larger supercell, of 190 atoms whose images lie 13.3 Å apart, and corrected them likewise. That changed their energies by −0.13 eV at +4, −0.12 eV at +3, −0.06 eV at +2, −0.10 eV at +1 and −0.06 eV at 0. HSE06 wasn't run in that cell, and its energies at those charges are given the same changes. Any other charge takes the change of the nearest one that was repeated. But the hybrid's state takes −0.11 eV at +2 instead, which is r²SCAN's change for another of its structures or spins.", "As the Fermi level rises through the gap, the defect's charge goes from +4 to +2, then 0. (+4/+2) lies 1.07 eV above the valence-band top and 3.56 eV below the conduction-band bottom. It takes more than one electron at once, but there the charge +3 lies 0.01 eV higher, so near that a negative U isn't shown. (+2/0) lies 2.58 eV above the valence-band top and 2.06 eV below the conduction-band bottom. It takes more than one electron at once (negative U), and there the charge +1 lies 0.55 eV higher. No negative state was found to be stable in the gap.", "Counting from the valence-band top, the study from r²SCAN's energies, in the same gap, has (+4/+3) at 0.88 eV; (+3/+2) at 1.07 eV; (+2/0) at 2.47 eV.", "At a charge of 0, it has 6 O at 2.27 to 2.58 Å and 4 Ga at 2.31 to 2.65 Å, and 2 O atoms have moved 0.6 to 0.7 Å away from it. At a charge of +2, it has 4 Ga at 2.23 to 2.67 Å and 4 O at 2.27 to 2.68 Å, and one O atom has moved 1.8 Å away from it, and two O have formed a bond of 1.40 Å. At a charge of +4, it has 3 Ga at 2.31 to 2.71 Å and 5 O at 2.41 to 2.80 Å, and one O atom has moved 2.3 Å away from it, and two O have formed a bond of 1.40 Å.", "The defect's own relaxation in HSE06 gained 0.14 eV at +4, 0.09 eV at +3, 0.14 eV at +2, 0.03 eV at +1 and 0.04 eV at 0.", "The following capture's numbers are only for information, and aren't settled, since one of its two states isn't counted as stable. At a charge of +4 the defect can capture an electron from the conduction-band bottom, which frees 3.55 eV. Its luminescence isn't settled, since with the atoms held the charge of +3 didn't stay on the defect, so these numbers are only for information. The atoms then move, by 8.2 amu^½ Å in mass-weighted distance, and give 3.87 eV to phonons, which is more than that, so it gives off no light. Of that relaxation, 0.23 eV is the correction for the cell's size, mostly for the ions' polarisation beyond it. The motion and its forces are only those within the cell. By the forces that set off that motion, the phonons' mean energy is 7 meV, and so the Huang–Rhys factor is 550. The two states' parabolas cross 0.01 eV up, which is the classical barrier to capture without light. Any error in HSE06's gap passes into these energies. This capture is at the level (+4/+3), 1.09 eV above the valence-band top and 3.55 eV below the conduction-band bottom. That isn't among the levels above, since the state at a charge of +3 misses being stable by 0.01 eV where it comes nearest. In that state, with one unpaired electron and 91% of the atoms' spin on three O, it has 3 Ga at 2.25 to 2.71 Å and 4 O at 2.30 to 2.71 Å, and one O atom has moved 1.9 Å away from it, and two O have formed a bond of 1.32 Å.", "HSE06 often makes so wide a gap too narrow, by a few tenths of an eV or, in the widest, by over 2 eV, so levels may lie further from one edge or both than is given, and one just inside the true gap may be missed.", "At a charge of +4 or +2, some of the holes are in a bond between the host's own O atoms. In HSE06 the lowest such bond that we found in the perfect crystal, calculated likewise, has its own level (+2/0) 0.39 eV above the valence-band top. To move two of the defect's holes into one far away would cost 1.38 eV at +4 and 4.39 eV at +2. The perfect crystal wasn't tried with several such bonds, which may attract each other, so a level at which a second one forms may still be the host's.", "At a charge of +4 and +2 it has in effect taken one O's site in the first supercell, so the atom without a site is the host's."], "on DD-RSH-CAM": ["Our DFT code then relaxed the perfect cell and nine of the defect's structures in DD-RSH-CAM, on the same lattice. The perfect cell's atoms moved by up to 0.01 Å, which gained 0.00 eV, and the defect's structures were given the same moves beforehand. The valence-band top and the gap of 5.89 eV are DD-RSH-CAM's by our DFT code for the crystal's own cell, whose atoms were relaxed likewise, but on a k-mesh and with its symmetry kept. That hardly changed the gap. DD-RSH-CAM's share of exact exchange falls from 100% at short range to 25% at long range, which is the inverse of the crystal's electronic permittivity, and is half way between at 0.3 Å.", "At each structure's end our DFT code searched for a lower electronic state, with the net spin free. The atoms were held in that search, so it can miss a state that is lower only once they have moved. For the states that count it found none more than 0.03 eV lower.", "At a charge of +3 the defect was also relaxed from the structure and spin that it has in HSE06, which gave no clearly lower state that it holds tightly. Last, this hybrid relaxed the defect straight from each supplied structure. At +2 that gave no clearly lower state that is counted. At +1 that came to no usable end.", "With r²SCAN, VASP also relaxed the states that are stable or nearly so in a larger supercell, of 190 atoms whose images lie 13.3 Å apart, and corrected them likewise. That changed their energies by −0.13 eV at +4, −0.12 eV at +3, −0.06 eV at +2, −0.10 eV at +1 and −0.06 eV at 0. DD-RSH-CAM wasn't run in that cell, and its energies at those charges are given the same changes. Any other charge takes the change of the nearest one that was repeated. But the hybrid's state takes −0.11 eV at +2 instead, which is r²SCAN's change for another of its structures or spins.", "As the Fermi level rises through the gap, the defect's charge goes from +4 to +2, then 0. (+4/+2) lies 2.07 eV above the valence-band top and 3.83 eV below the conduction-band bottom. It takes more than one electron at once, but there the charge +3 lies 0.04 eV higher, so near that a negative U isn't shown. (+2/0) lies 3.62 eV above the valence-band top and 2.27 eV below the conduction-band bottom. It takes more than one electron at once (negative U), and there the charge +1 lies 0.49 eV higher. No negative state was found to be stable in the gap.", "Counting from the valence-band top, the study from r²SCAN's energies, in HSE06's gap of 4.6 eV, has (+4/+3) at 0.88 eV; (+3/+2) at 1.07 eV; (+2/0) at 2.47 eV. That puts (+4/+3) 3.76 eV, (+3/+2) 3.56 eV and (+2/0) 2.17 eV below HSE06's conduction-band bottom.", "At a charge of 0, it has 6 O at 2.27 to 2.56 Å and 4 Ga at 2.31 to 2.66 Å. At a charge of +2, it has 4 Ga at 2.23 to 2.67 Å and 4 O at 2.29 to 2.69 Å, and one O atom has moved 1.8 Å away from it, and two O have formed a bond of 1.38 Å. At a charge of +4, with two unpaired electrons and 90% of the atoms' spin on three O, it has 3 Ga at 2.33 to 2.77 Å and 4 O at 2.41 to 2.75 Å, and one O atom has moved 2.3 Å away from it, and two O have formed a bond of 1.27 Å.", "The defect's own relaxation in DD-RSH-CAM gained 0.28 eV at +4, 0.32 eV at +3, 0.27 eV at +2, 0.07 eV at +1 and 0.09 eV at 0.", "The following capture's numbers are only for information, and aren't settled, since one of its two states isn't counted as stable. At a charge of 0 the defect can capture a hole from the valence-band top, which frees 3.13 eV. The atoms then move, by 6.2 amu^½ Å in mass-weighted distance, and give 1.96 eV to phonons, so the emission peaks at 1.17 eV. Of that relaxation, 0.34 eV is the correction for the cell's size, mostly for the ions' polarisation beyond it. The motion and its forces are only those within the cell. By the forces that set off that motion, the phonons' mean energy is 44 meV, and so the Huang–Rhys factor is 45. That makes the band 0.69 eV wide at half its height in the cold, and 0.83 eV at 300 K. The two states' parabolas cross 0.17 eV up, which is the classical barrier to capture without light. Any error in DD-RSH-CAM's gap passes into these energies. This capture is at the level (+1/0), 3.13 eV above the valence-band top and 2.76 eV below the conduction-band bottom. That isn't among the levels above, since the state at a charge of +1 misses being stable by 0.49 eV where it comes nearest. In that state, with one unpaired electron and 75% of the atoms' spin on one O, it has 5 O at 2.13 to 2.48 Å and 2 Ga at 2.22 to 2.55 Å, and one O atom has moved 1.0 Å away from it.", "In our tests on oxides of Zn, Cd or main-group metals, DD-RSH-CAM's gap was usually wider than the measured one, in nine of them by 0.7 eV on average. So this gap may be too wide, and levels may lie nearer one edge or both than is given.", "The search can miss holes that are trapped on separate anions, and the hybrid was given a further start for them only where its notes say so, on one choice of atoms. So a state with several holes may lie lower than any here, by some tenths of an eV or more, which would move or add levels on the valence band's side.", "At a charge of +4 or +2, some of the holes are in a bond between the host's own O atoms. In DD-RSH-CAM the lowest such bond that we found in the perfect crystal, calculated likewise, has its own level (+2/0) 1.29 eV above the valence-band top. To move two of the defect's holes into one far away would cost 4.66 eV at +2.", "At a charge of +4 and +2 it has in effect taken one O's site in the first supercell, so the atom without a site is the host's."]}, "run_times": ["HSE06 single point, with a search for lower states, in our DFT code, 2 runs (80 to 81 atoms): 212 to 897 s each on 8 vCPUs (AMD EPYC, Intel Xeon).", "HSE06 relaxation, with a search for lower states, in our DFT code, 12 runs (80 to 81 atoms): 111 to 2,162 s each on 8 vCPUs (AMD EPYC, AMD EPYC 9755, Intel Xeon).", "HSE06 band edges of the host in our DFT code (10 atoms): 11 s on 16 vCPUs (AMD EPYC).", "HSE06 relaxation of the host's own cell in our DFT code (10 atoms): 19 s on 8 vCPUs (AMD EPYC).", "DD-RSH-CAM single point, with a search for lower states, in our DFT code, 2 runs (80 to 81 atoms): 341 to 2,312 s each on 8 vCPUs (AMD EPYC, Intel Xeon).", "DD-RSH-CAM relaxation, with a search for lower states, in our DFT code, 11 runs (80 to 81 atoms): 235 to 4,864 s each on 8 vCPUs (AMD EPYC, AMD EPYC 9755, Intel Xeon).", "DD-RSH-CAM band edges of the host in our DFT code (10 atoms): 16 s on 16 vCPUs (AMD EPYC).", "DD-RSH-CAM relaxation of the host's own cell in our DFT code (10 atoms): 51 s on 8 vCPUs (AMD EPYC).", "DD-RSH-CAM band edges of the host in our DFT code (10 atoms): 34 s on 8 vCPUs (AMD EPYC).", "HSE06 single point of a reference in our DFT code (1 atoms): 6 s on 8 vCPUs (AMD EPYC).", "r²SCAN single point, with a search for lower states, in our DFT code, 5 runs (80 to 81 atoms): 33 to 138 s each on 8 vCPUs (AMD EPYC, AMD EPYC 9755, Intel Xeon).", "r²SCAN single point of a reference in our DFT code (1 atoms): 6 s on 8 vCPUs (Intel Xeon).", "G₀W₀ of the host in our DFT code (10 atoms): 5 s on 16 vCPUs (AMD EPYC).", "G₀W₀ of a doped supercell in our DFT code, 2 runs (81 atoms): 81 to 121 s each on 16 vCPUs (AMD EPYC, AMD EPYC 9755)."]}